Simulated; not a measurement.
{"formula": "RbTl4F12", "space_group": "Im-3m", "property": "plasma frequency and Fermi velocity", "method": {"name": "r²SCAN", "program": "The DFT code and BoltzTraP2 26.3.1", "known_error": "In our tests on 28 metals, its plasma frequencies missed the measured ones by 13% in the median and were mostly too high, most of all in the magnets Fe and FeSn, at 1.7 and 2.6 times the measured."}, "notes": ["BoltzTraP2 interpolated the bands from 98 irreducible k-points. The sums over the Fermi surface are at 300 K, without spin–orbit coupling. The plasma frequency is Drude's, unscreened. All electrons are taken to have one mean free path λ, which isn't calculated. Correlations that make electrons heavier are left out."], "caution": "The crystal's structure or ground state is in some doubt; see the notes after the results.", "values": {"plasma_frequency_eV": 2.73, "rms_fermi_velocity_1e5_m_per_s": 9.41, "resistivity_times_mean_free_path_1e-16_ohm_m2": 61.9}, "structure": {"cell": {"a": 8.799}, "sites": [["Rb", "2a", 0, 0, 0], ["Tl", "8c", 0.25, 0.25, 0.25], ["F", "24h", 0, 0.2397, 0.2397]], "relaxed_in": "r²SCAN", "starting_structure": "a calculated one from the Alexandria database"}, "ground_state": {"method": "r²SCAN", "program": "dft", "energy_above_hull_meV_per_atom": 67, "magnetic_order": "none"}, "notes_on_the_results": {"notes": ["On their own k-mesh, these sums have 0.064 states per eV and atom at the Fermi level.", "The remaining notes are on the crystal's structure and ground state.", "The crystal's relaxation began in space group Im-3 with 17 atoms in the primitive cell, and ended within 0.03 Å of the higher symmetry of space group Im-3m.", "The ground state's Fermi level lies about 1.8 eV above a gap of about 1.3 eV, with 1 electron between them for every 17 atoms.", "In our runs, under 1% of the halogen-rich crystals that began from a measured structure were metals without moments. So the real crystal may distort, split its valences or take moments, and have a gap, though HSE06 seldom opened one in such a metal's own structure."]}, "run_times": {"this_property": ["r²SCAN single point with band energies (17 atoms, 5×5×5 k-mesh, bands at 18 k-points): 25 s on 4 vCPUs (Intel Xeon).", "r²SCAN single point with band energies, 4 runs (17 atoms, 5×5×5 k-mesh): from 10 s (bands at 45 k-points) to 35 s (bands at 320 k-points) on 16 vCPUs, summing to 81 s.", "BoltzTraP2, band interpolation and Boltzmann transport, 3 runs (17 atoms, 2 bands): from 4 s (45 irreducible k-points) to 5 s (18 irreducible k-points) on 4 vCPUs (Intel Xeon), summing to 13 s.", "Together these used 24 vCPU-minutes."]}}